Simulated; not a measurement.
{"material": "Ir(001) on AlF₃(10−10) (rhombohedral trifluoride structure)", "family": "metal films on oxides and halides", "design": {"metal": "Ir(001)", "substrate": "AlF3(10-10)"}, "interface": "Ir(001) on AlF₃(10−10) (rhombohedral trifluoride structure)", "metal_structure": "fcc", "model": "A clean film on a clean face, at 0 K. It is strained to a common cell with at least six of its atoms to a layer, and never to a smaller one or a multiple of that, even where the two lattices match, so it usually meets the face at many different sites. The work of adhesion is the work to part them, or twice the metal's surface energy if that is less. The contact angle follows from it by the Young–Dupré equation.", "method": "r²SCAN+rVV10 with PAW, in the DFT code. The learned potential PET-MAD searched for the face's reconstruction and the film's placing, and DFT relaxed the lowest that it found, with the ceramic's lower half held and the film's outer layers rigid. There is no dipole correction. Each material's crystal, the ceramic's surface energy and the metal's were calculated once beforehand, and aren't among this design's timed runs. The crystals are from the DFT code, and a surface energy whose method isn't given above is from the DFT code.", "check_against_measurements": {"summary": "The work of adhesion was compared with published wetting, mostly read at second hand (Harding 1970, Ogino 1973, Li 1992, Gladkikh 2015, and others). Nearly all is of liquid drops, whose works were divided by 0.78, the median ratio of the liquids' measured tensions to the calculated surface energies. On 46 pairs, changes were 0.73 J/m² off, against 0.84 for predicting none, but changes of substrate alone were no better than predicting none, and Fe, Co and Ni on silica came out about 1 J/m² too low. So the least change is supported only for a change of metal. A single contact angle, fitted to all pairs, does better, at 0.60. Pairs that reacted in the laboratory were left out, though some are allowed here, such as Ti on MgO. The angle was not scored, and the height and the barrier are unchecked. Three pairs that were found later, on Y₂O₃ and BaTiO₃, were missed by 0.4 to 0.6 J/m², and leave those figures nearly as they are. Only 16 of the listed crystals were compared, so the rest are unchecked, as are films of Sb, Bi and compounds.", "properties": {"work of adhesion": {"bar": "missed, with an error in a change of 0.73 J/m² where at most 0.45 was allowed, and 73% of signs right where 80% were needed", "least_change_taken_as_resolved": "0.8 J/m²"}}, "failed": {"a work of adhesion's change between two substrates": "an error in a change of 0.68 J/m², against a bar of 0.45 and 0.60 for predicting no change"}}, "caution": "Some of these results are doubtful; see the notes after them.", "work_of_adhesion_J_per_m2": 0.64, "work_to_part_J_per_m2": 0.64, "work_to_part_before_sides_relax_J_per_m2": 1.71, "work_to_part_by_PET_MAD_J_per_m2": 0.01, "given_back_as_sides_relax_J_per_m2": {"film": 0.05, "ceramic": 1.03}, "contact_angle_degrees": 145, "metal_surface_energy_J_per_m2": 3.55, "ceramic_surface_energy_mean_of_both_faces_J_per_m2": 1.28, "first_layer_above_highest_ceramic_atom_angstrom": 1.92, "first_layer_to_nearest_ceramic_atom": {"Ir–F": {"least_angstrom": 2.14, "mean_angstrom": 2.58, "film_atoms": 17, "film_atoms_near_the_least": 10, "near_means_within_angstrom": 0.35}, "Ir–Al": {"least_angstrom": 2.55, "mean_angstrom": 3.16, "film_atoms": 17, "film_atoms_near_the_least": 4, "near_means_within_angstrom": 0.35}}, "in_the_top_angstrom_of_a_cell_of_the_bare_face": "2 F", "area_angstrom2": 120.0, "film_principal_strains": [-0.0055, -0.0348], "angle_as_laid_between_film_shortest_in_plane_bond_and_face_shortest_repeat_degrees": 33.0, "k_mesh": [3, 2, 1], "electron_barrier_with_HSE06_edges_eV": 4.6, "ceramic_HSE06_gap_on_its_mesh_eV": 10.71, "barrier_range_over_the_middle_atoms_eV": 1.36, "barrier_definition": "The bulk's HSE06 conduction edge, lined up on the electrostatic potential at the slab's middle atoms, less the slab's r²SCAN+rVV10 Fermi level. The range is the span of those atoms' line-ups. That span is between single sites of a thin, relaxed slab, and isn't the mean's error. In 173 test designs the innermost atoms alone moved the mean by at most about 0.25 eV.", "crystals": ["AlF₃ is indexed in R-3c, with a = 4.802 Å, c = 12.491 Å, as DFT relaxed it. It started from the Crystallography Open Database's entry 1000467, which PET-MAD relaxed first."], "structure_relaxed_by_PET_MAD": {"cell_angstrom": [[3.446, -8.964, 0.0], [13.382, 0.0, 0.0], [0.0, 0.0, 29.54]], "elements": ["F", "F", "F", "F", "F", "F", "Al", "Al", "Al", "Al", "F", "F", "F", "F", "F", "F", "F", "F", "F", "F", "F", "F", "Al", "Al", "Al", "Al", "F", "F", "F", "F", "F", "F", "F", "F", "F", "F", "F", "F", "Al", "Al", "Al", "Al", "F", "F", "F", "F", "F", "F", "F", "F", "F", "F", "F", "F", "Al", "Al", "Al", "Al", "F", "F", "F", "F", "F", "F", "F", "F", "F", "F", "F", "F", "Al", "Al", "Al", "Al", "F", "F", "F", "F", "F", "F", "F", "F", "F", "F", "F", "F", "Al", "Al", "Al", "Al", "F", "F", "F", "F", "F", "F", "Ir", "Ir", "Ir", "Ir", "Ir", "Ir", "Ir", "Ir", "Ir", "Ir", "Ir", "Ir", "Ir", "Ir", "Ir", "Ir", "Ir", "Ir", "Ir", "Ir", "Ir", "Ir", "Ir", "Ir", "Ir", "Ir", "Ir", "Ir", "Ir", "Ir", "Ir", "Ir", "Ir", "Ir", "Ir", "Ir", "Ir", "Ir", "Ir", "Ir", "Ir", "Ir", "Ir", "Ir", "Ir", "Ir", "Ir", "Ir", "Ir", "Ir", "Ir", "Ir", "Ir", "Ir", "Ir", "Ir", "Ir", "Ir", "Ir", "Ir", "Ir", "Ir", "Ir", "Ir", "Ir", "Ir", "Ir", "Ir"], "positions_angstrom": [[5.56, -7.579, 5.5], [3.837, -3.097, 5.5], [10.051, -1.867, 5.503], [11.774, -6.348, 5.503], [7.228, -4.306, 6.797], [8.951, -8.788, 6.797], [11.08, -5.927, 6.904], [9.357, -1.445, 6.904], [5.32, -8.349, 6.903], [3.597, -3.868, 6.903], [13.48, -3.166, 6.797], [15.203, -7.648, 6.797], [3.221, -5.522, 6.922], [1.498, -1.04, 6.922], [9.692, -4.95, 6.921], [7.97, -0.468, 6.921], [8.913, -2.755, 7.905], [10.636, -7.237, 7.905], [4.112, -7.672, 7.902], [2.389, -3.19, 7.902], [12.054, -5.113, 8.058], [10.331, -0.632, 8.058], [14.152, -2.316, 8.077], [15.875, -6.798, 8.077], [8.296, -4.488, 8.078], [6.573, -0.006, 8.078], [4.864, -3.817, 8.059], [6.587, -8.298, 8.059], [7.981, -6.233, 8.369], [6.258, -1.751, 8.369], [12.75, -1.231, 8.37], [14.473, -5.713, 8.37], [13.593, -3.496, 9.309], [15.316, -7.978, 9.309], [7.09, -3.987, 9.309], [8.813, -8.468, 9.309], [3.382, -5.896, 9.477], [1.659, -1.414, 9.477], [7.332, -7.47, 9.477], [5.609, -2.988, 9.477], [13.162, -5.229, 9.477], [11.439, -0.747, 9.477], [9.56, -4.562, 9.477], [7.837, -0.08, 9.477], [10.985, -2.468, 9.749], [12.708, -6.95, 9.749], [5.843, -6.496, 9.749], [4.12, -2.014, 9.749], [4.951, -4.273, 10.593], [6.674, -8.754, 10.593], [11.812, -4.715, 10.593], [10.089, -0.232, 10.593], [8.089, -6.645, 10.943], [6.366, -2.16, 10.94], [10.304, -3.743, 10.835], [12.025, -8.223, 10.834], [4.481, -6.005, 10.834], [2.761, -1.522, 10.835], [12.551, -0.848, 10.947], [14.28, -5.333, 10.938], [4.067, -7.734, 11.049], [2.356, -3.252, 11.048], [8.839, -2.732, 11.032], [10.56, -7.215, 11.049], [9.672, -4.963, 11.988], [7.948, -0.479, 11.984], [3.195, -5.52, 11.989], [1.473, -1.037, 11.986], [11.06, -2.908, 12.27], [12.778, -7.386, 12.264], [1.801, -4.424, 12.294], [3.524, -8.907, 12.301], [9.368, -6.709, 12.299], [7.655, -2.226, 12.287], [5.599, -6.118, 12.27], [3.881, -1.636, 12.274], [7.049, -3.966, 12.479], [8.758, -8.449, 12.502], [13.57, -3.53, 12.472], [15.287, -8.023, 12.509], [12.722, -1.21, 13.488], [14.431, -5.686, 13.475], [7.965, -6.262, 13.482], [6.261, -1.788, 13.481], [4.22, -8.078, 13.592], [2.483, -3.596, 13.592], [6.563, -5.3, 13.418], [4.851, -0.838, 13.43], [12.322, -2.863, 13.42], [14.026, -7.338, 13.427], [8.736, -2.38, 13.57], [10.434, -6.861, 13.594], [12.076, -3.596, 14.857], [13.738, -8.053, 14.864], [5.876, -4.912, 14.845], [4.185, -0.498, 14.88], [12.018, -11.337, 18.288], [10.756, -3.957, 18.286], [11.387, -7.647, 18.283], [12.937, -5.536, 18.284], [14.486, -3.429, 18.283], [13.572, -9.228, 18.283], [15.119, -7.118, 18.285], [16.671, -5.009, 18.283], [18.222, -2.902, 18.284], [15.752, -10.812, 18.286], [17.302, -8.702, 18.286], [18.852, -6.59, 18.285], [20.402, -4.484, 18.287], [19.486, -10.285, 18.283], [21.033, -8.174, 18.285], [9.204, -6.066, 18.286], [9.832, -9.756, 18.283], [6.704, -2.636, 20.168], [8.887, -4.218, 20.167], [9.519, -7.911, 20.167], [11.07, -5.8, 20.168], [12.62, -3.691, 20.168], [11.701, -9.49, 20.166], [13.251, -7.382, 20.166], [14.803, -5.273, 20.168], [16.353, -3.164, 20.168], [13.884, -11.072, 20.167], [15.434, -8.964, 20.167], [16.984, -6.854, 20.166], [18.535, -4.745, 20.168], [17.618, -10.546, 20.167], [19.168, -8.436, 20.166], [20.717, -6.329, 20.168], [21.349, -10.019, 20.167], [12.016, -11.336, 22.122], [10.752, -3.954, 22.122], [11.384, -7.645, 22.122], [12.935, -5.536, 22.122], [14.486, -3.427, 22.122], [13.566, -9.227, 22.122], [15.117, -7.118, 22.122], [16.668, -5.009, 22.122], [18.219, -2.9, 22.122], [15.749, -10.809, 22.122], [17.3, -8.7, 22.122], [18.851, -6.591, 22.122], [20.402, -4.482, 22.122], [19.482, -10.282, 22.122], [21.033, -8.172, 22.122], [9.202, -6.063, 22.122], [9.833, -9.754, 22.122], [6.704, -2.636, 24.04], [8.886, -4.218, 24.04], [9.517, -7.909, 24.04], [11.068, -5.8, 24.04], [12.619, -3.691, 24.04], [11.7, -9.491, 24.04], [13.251, -7.382, 24.04], [14.802, -5.272, 24.04], [16.352, -3.163, 24.04], [13.882, -11.072, 24.04], [15.433, -8.963, 24.04], [16.984, -6.854, 24.04], [18.535, -4.745, 24.04], [17.616, -10.545, 24.04], [19.166, -8.436, 24.04], [20.717, -6.327, 24.04], [21.349, -10.018, 24.04]]}, "structure_relaxed_by_DFT": {"cell_angstrom": [[3.446, -8.964, 0.0], [13.382, 0.0, 0.0], [0.0, 0.0, 29.54]], "elements": ["F", "F", "F", "F", "F", "F", "Al", "Al", "Al", "Al", "F", "F", "F", "F", "F", "F", "F", "F", "F", "F", "F", "F", "Al", "Al", "Al", "Al", "F", "F", "F", "F", "F", "F", "F", "F", "F", "F", "F", "F", "Al", "Al", "Al", "Al", "F", "F", "F", "F", "F", "F", "F", "F", "F", "F", "F", "F", "Al", "Al", "Al", "Al", "F", "F", "F", "F", "F", "F", "F", "F", "F", "F", "F", "F", "Al", "Al", "Al", "Al", "F", "F", "F", "F", "F", "F", "F", "F", "F", "F", "F", "F", "Al", "Al", "Al", "Al", "F", "F", "F", "F", "F", "F", "Ir", "Ir", "Ir", "Ir", "Ir", "Ir", "Ir", "Ir", "Ir", "Ir", "Ir", "Ir", "Ir", "Ir", "Ir", "Ir", "Ir", "Ir", "Ir", "Ir", "Ir", "Ir", "Ir", "Ir", "Ir", "Ir", "Ir", "Ir", "Ir", "Ir", "Ir", "Ir", "Ir", "Ir", "Ir", "Ir", "Ir", "Ir", "Ir", "Ir", "Ir", "Ir", "Ir", "Ir", "Ir", "Ir", "Ir", "Ir", "Ir", "Ir", "Ir", "Ir", "Ir", "Ir", "Ir", "Ir", "Ir", "Ir", "Ir", "Ir", "Ir", "Ir", "Ir", "Ir", "Ir", "Ir", "Ir", "Ir"], "positions_angstrom": [[5.56, -7.579, 5.5], [3.837, -3.097, 5.5], [10.051, -1.867, 5.503], [11.774, -6.348, 5.503], [7.228, -4.306, 6.797], [8.951, -8.788, 6.797], [11.08, -5.927, 6.904], [9.357, -1.445, 6.904], [5.32, -8.349, 6.903], [3.597, -3.868, 6.903], [13.48, -3.166, 6.797], [15.203, -7.648, 6.797], [3.221, -5.522, 6.922], [1.498, -1.04, 6.922], [9.692, -4.95, 6.921], [7.97, -0.468, 6.921], [8.913, -2.755, 7.905], [10.636, -7.237, 7.905], [4.112, -7.672, 7.902], [2.389, -3.19, 7.902], [12.054, -5.113, 8.058], [10.331, -0.632, 8.058], [14.152, -2.316, 8.077], [15.875, -6.798, 8.077], [8.296, -4.488, 8.078], [6.573, -0.006, 8.078], [4.864, -3.817, 8.059], [6.587, -8.298, 8.059], [7.981, -6.233, 8.369], [6.258, -1.751, 8.369], [12.75, -1.231, 8.37], [14.473, -5.713, 8.37], [13.593, -3.496, 9.309], [15.316, -7.978, 9.309], [7.09, -3.987, 9.309], [8.813, -8.468, 9.309], [3.382, -5.896, 9.477], [1.659, -1.414, 9.477], [7.332, -7.47, 9.477], [5.609, -2.988, 9.477], [13.162, -5.229, 9.477], [11.439, -0.747, 9.477], [9.56, -4.562, 9.477], [7.837, -0.08, 9.477], [10.985, -2.468, 9.749], [12.708, -6.95, 9.749], [5.843, -6.496, 9.749], [4.12, -2.014, 9.749], [4.949, -4.255, 10.576], [6.686, -8.748, 10.584], [11.822, -4.73, 10.583], [10.107, -0.225, 10.581], [8.114, -6.654, 10.874], [6.424, -2.152, 10.842], [10.34, -3.756, 10.861], [12.049, -8.214, 10.878], [4.492, -5.969, 10.869], [2.799, -1.506, 10.868], [12.61, -0.824, 10.833], [14.31, -5.305, 10.846], [4.118, -7.704, 11.132], [2.361, -3.221, 11.137], [8.889, -2.734, 11.074], [10.57, -7.241, 11.204], [9.684, -4.992, 11.98], [8.024, -0.529, 11.979], [3.176, -5.452, 11.984], [1.507, -0.992, 11.986], [11.06, -2.915, 12.287], [12.81, -7.373, 12.29], [1.709, -4.457, 12.255], [3.481, -8.958, 12.23], [9.226, -6.699, 12.308], [7.628, -2.26, 12.217], [5.552, -6.054, 12.316], [3.963, -1.658, 12.259], [7.139, -3.98, 12.43], [8.809, -8.453, 12.566], [13.57, -3.475, 12.44], [15.385, -7.928, 12.441], [12.657, -1.278, 13.208], [14.346, -5.758, 13.24], [7.777, -6.207, 13.292], [6.268, -1.76, 13.242], [4.155, -8.286, 13.717], [2.269, -3.723, 13.749], [6.351, -5.09, 13.575], [4.828, -0.832, 13.582], [12.298, -2.986, 13.555], [14.088, -7.483, 13.542], [8.66, -2.395, 13.661], [10.164, -6.72, 13.795], [11.857, -4.645, 13.938], [13.596, -9.165, 13.761], [4.962, -3.985, 13.746], [3.322, -0.034, 13.99], [11.965, -11.36, 15.845], [10.709, -3.947, 15.933], [11.407, -7.693, 15.929], [12.97, -5.618, 15.913], [14.455, -3.445, 15.875], [13.593, -9.266, 15.899], [15.114, -7.147, 15.927], [16.68, -5.082, 15.935], [18.202, -2.889, 15.85], [15.752, -10.875, 15.924], [17.292, -8.703, 15.866], [18.87, -6.569, 15.949], [20.408, -4.509, 15.965], [19.463, -10.331, 15.939], [21.051, -8.137, 15.945], [9.195, -6.042, 15.922], [9.787, -9.721, 15.904], [6.724, -2.647, 17.782], [8.914, -4.227, 17.791], [9.515, -7.941, 17.796], [11.073, -5.82, 17.808], [12.65, -3.715, 17.778], [11.715, -9.519, 17.785], [13.244, -7.4, 17.789], [14.812, -5.291, 17.802], [16.351, -3.177, 17.788], [13.885, -11.084, 17.789], [15.441, -8.984, 17.785], [16.995, -6.874, 17.796], [18.536, -4.75, 17.806], [17.625, -10.546, 17.776], [19.161, -8.445, 17.804], [20.736, -6.348, 17.812], [21.362, -10.069, 17.776], [12.026, -11.353, 19.76], [10.763, -3.971, 19.76], [11.394, -7.662, 19.76], [12.945, -5.553, 19.76], [14.496, -3.444, 19.76], [13.577, -9.244, 19.76], [15.128, -7.135, 19.76], [16.679, -5.026, 19.76], [18.23, -2.916, 19.76], [15.759, -10.826, 19.76], [17.31, -8.716, 19.76], [18.861, -6.607, 19.76], [20.412, -4.498, 19.76], [19.492, -10.298, 19.76], [21.043, -8.189, 19.76], [9.212, -6.08, 19.76], [9.843, -9.771, 19.76], [6.714, -2.653, 21.677], [8.896, -4.235, 21.677], [9.528, -7.926, 21.677], [11.079, -5.816, 21.677], [12.63, -3.707, 21.677], [11.71, -9.507, 21.677], [13.261, -7.398, 21.677], [14.812, -5.289, 21.677], [16.363, -3.18, 21.677], [13.893, -11.089, 21.677], [15.444, -8.98, 21.677], [16.994, -6.871, 21.677], [18.545, -4.762, 21.677], [17.626, -10.562, 21.677], [19.177, -8.453, 21.677], [20.728, -6.344, 21.677], [21.359, -10.035, 21.677]]}, "notes_on_the_results": {"warnings": ["In the further relaxation the ceramic's top rearranged under the film, and its atoms moved by up to 1.7 Å."]}, "run_times": ["search of a film's placings with PET-MAD (164 atoms): 138 s on 16 vCPUs (AMD EPYC).", "r²SCAN+rVV10 relaxation of a slab, 5 runs (68 to 164 atoms): 58 to 319 s each on 16 vCPUs (AMD EPYC, Intel Xeon).", "r²SCAN+rVV10 relaxation of a joined cell, 2 runs (164 atoms): 553 to 2,818 s each on 16 vCPUs (AMD EPYC).", "r²SCAN+rVV10 relaxation of a bare slab, 2 runs (96 atoms): 49 to 666 s each on 16 vCPUs (AMD EPYC).", "r²SCAN+rVV10 relaxation of a bare film in the DFT code, 2 runs (68 atoms): 159 to 344 s each on 16 vCPUs (AMD EPYC).", "r²SCAN+rVV10 single point of a crystal (8 atoms): 6 s on 16 vCPUs (AMD EPYC).", "HSE06 single point of a crystal (8 atoms): 18 s on 16 vCPUs (Intel Xeon).", "r²SCAN+rVV10 single point of a joined cell (164 atoms): 86 s on 16 vCPUs (AMD EPYC)."]}